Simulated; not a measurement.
{"formula": "ScRu", "space_group": "Pm-3m", "property": "surface energy and work function", "of": {"face": "(1 1 1)", "termination": "half a plane of Ru, with Sc at 0.92 Å beneath it as cut"}, "method": {"name": "r²SCAN on a slab", "program": "dft", "known_error": "In our r²SCAN tests, work functions were 0.2 eV too low on average and up to 0.7 (37 faces of 16 crystals), and five elements' mean surface energies within 21% of measurement; compounds' are untested."}, "notes": ["The surface stress is rough: in our test on one face of a metal, it went from 0.8 to 1.9 N/m with the mesh and the thickness.", "The cut leaves half of one plane on each side, and a face that ends in a whole plane can have very different values.", "The cut breaks 34.0 Sc–Ru (2.77 Å), 17.0 Ru–Ru (3.19 Å) and 17.0 Sc–Sc (3.19 Å) bonds per nm², for the two new faces together.", "The slab is bare and stoichiometric. A learned potential (PET-OMat) chose its cut and starting positions, from which r²SCAN relaxed it. A reconstruction may have been missed, and no other thickness was tried."], "structure": {"cell": {"a": 3.193}, "sites": [["Sc", "1a", 0, 0, 0], ["Ru", "1b", 0.5, 0.5, 0.5]], "relaxed_in": "r²SCAN", "starting_structure": "a measured one from the Crystallography Open Database", "slab": {"atoms": 32, "thickness_A": 14.7, "surface_cell": {"a": 4.52, "b": 7.82, "gamma": 90.0}}}, "values": {"surface_energy_J_per_m2": 2.15, "work_function_eV": 3.81, "tensile_surface_stress_averaged_over_directions_N_per_m": 2.1, "outer_atoms_move_out_from_slab_middle_A": {"Ru": -0.49}}, "ground_state": {"method": "r²SCAN", "program": "dft", "energy_above_hull_meV_per_atom": 0, "magnetic_order": "none"}, "notes_on_the_results": {"notes": ["Another cut of this face gives 2.29 J/m², as the mean of its two sides."]}, "run_times": {"this_property": ["The learned potential PET-OMat, first guess at the structure, which DFT may not use (2 atoms): 9 s on 4 vCPUs (AMD EPYC).", "The learned potential PET-OMat, screening and relaxations of candidate slabs, 3 runs (at most 112 atoms): from 21 s (1 face) to 66 s (7 faces) on 16 vCPUs (AMD EPYC), summing to 1.9 min.", "r²SCAN relaxation in a fixed cell (14 atoms, 96 k-points, cell with vacuum, 6 steps): 57 s on 4 vCPUs (Intel Xeon 6975P-C).", "r²SCAN relaxation in a fixed cell, 3 runs (cell with vacuum): from 15 s (16 atoms, 64 k-points, 5 steps) to 52 s (32 atoms, 40 k-points, 10 steps) on 16 vCPUs (AMD EPYC), summing to 1.9 min.", "r²SCAN single point, 3 runs (cell with vacuum): from 14 s (14 atoms, 204 k-points) to 36 s (32 atoms, 84 k-points) on 16 vCPUs (AMD EPYC), summing to 84 s.", "r²SCAN single point, 5 runs: from 10 s (2 atoms, 5,184 k-points) to 45 s (16 atoms, 144 k-points, cell with vacuum) on 4 vCPUs, summing to 1.7 min.", "Together these used 94 vCPU-minutes.", "These runs were for 4 cuts of its faces together."]}}